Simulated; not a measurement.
{"formula": "Tl2SiF6", "space_group": "Fm-3m", "property": "lattice thermal conductivity", "of": {"temperature_K": 600}, "method": {"name": "the phonons' Boltzmann equation with three-phonon, four-phonon and isotope scattering, and wave-like tunnelling between branches, on forces from r²SCAN", "program": "The DFT code, phono3py 4.13 and FourPhonon 1.3, with our own scripts for the force constants", "known_error": "In our tests near 300 K, some in PBEsol, crystals that were too anharmonic for this method or had imaginary modes came out at 0.3 to 4 times the measured value."}, "notes": ["The crystal is taken as perfectly ordered, and any mixing of its elements on one kind of site, as in a solid solution, would usually lower the conductivity, and greatly if their masses differ widely.", "Wavevectors q are in the reciprocal axes of the conventional cell.", "The vibrations are calculated without spin–orbit coupling, which can shift them with such heavy atoms.", "The remaining notes are on the crystal's structure and ground state.", "Without spin–orbit coupling, the gap in r²SCAN of a halide of Tl or Pb is typically about 10% too narrow.", "With spin–orbit coupling a gap in r²SCAN is usually too narrow, so it needn't be nearer the real one than the gap without."], "caution": "Some of these results are doubtful; see the notes after them.", "values": {"conductivity_W_per_m_K": null}, "structure": {"cell": {"a": 8.442}, "sites": [["Tl", "8c", 0.25, 0.25, 0.25], ["Si", "4a", 0, 0, 0], ["F", "24e", 0.2013, 0, 0]], "relaxed_in": "r²SCAN", "starting_structure": "a calculated one from the Materials Project"}, "ground_state": {"method": "r²SCAN", "program": "dft", "energy_above_hull_meV_per_atom": 0, "magnetic_order": "none"}, "notes_on_the_results": {"notes": ["The conductivity isn't settled, since at 600 K the calculated widths of its phonons are on average 44.9% of their frequencies, counting none as over 100%, and we trust this perturbation theory only up to 8%. Without four-phonon scattering, whose calculated rates are unsure once they are so high, the mean width would be 10.0%. The fitted force constants give no imaginary phonon.", "The solution itself came to 0.90 W/(m K), as a mean over directions. That and the figures below may be far off, and count as no values. In our tests, crystals that were too anharmonic mostly came out at 0.4 to 0.9 times their measured conductivities, but CuI at 4 times. The force constants were fitted to the forces in 56 randomly displaced supercells, with Born charges found by perturbation theory with r²SCAN.", "The heat capacity is 2.33 MJ/(m³ K). In displacements as large as classical thermal motion's, the cubic forces are 21% of the harmonic ones. The strongest bonds set that figure, which says little of a loosely held atom. Over all the modes, most of which carry little heat, the phonons' widths are on average 44.9% of their frequencies, and would be 10.0% without four-phonon scattering. Four-phonon collisions make 48% of the scattering of those that carry the heat.", "Half of the heat is carried by phonons below 21 cm⁻¹, and nine tenths below 107, in a spectrum that reaches 760 and whose widest gap runs from 482 to 637. Half is carried by free paths of over 2.5 nm, in modes that hold 0.85% of the heat capacity. Half is carried by phonons that are faster than 1.0 km/s, and half by those that live longer than 2.1 ps. These medians follow whichever modes still carry the heat, so more scattering can raise them.", "By frequency, in steps of 50 cm⁻¹ from zero, the shares of the heat are 81, 8, 2, 0, 0, 0, 0, 3, 0 and 3%, with 3% above 500. By branch, counted from the lowest at each wavevector, the first 6 carry 28, 24, 24, 2, 3 and 7%, and the other 21 together 13%.", "These are the 8 modes with the largest shares of the heat on this mesh of 1,331 wavevectors, each with its number of equivalent wavevectors, its frequency, speed and lifetime, and their joint share: branch 3 at q = (1/11, 1/11, 1/11), ×8, 15 cm⁻¹, 2.4 km/s, 5.3 ps, 7.1%; branch 2 at q = (1/11, 1/11, 1/11), ×8, 7 cm⁻¹, 1.1 km/s, 20 ps, 5.1%; branch 1 at q = (1/11, 1/11, 1/11), ×8, 7 cm⁻¹, 1.1 km/s, 20 ps, 5.1%; branch 3 at q = (2/11, 0, 0), ×6, 17 cm⁻¹, 2.4 km/s, 4.8 ps, 4.6%; branch 3 at q = (3/11, 1/11, 1/11), ×24, 28 cm⁻¹, 2.2 km/s, 1.5 ps, 3.7%; branch 3 at q = (2/11, 2/11, 0), ×12, 24 cm⁻¹, 2.2 km/s, 2.1 ps, 2.9%; branch 1 at q = (3/11, 3/11, 1/11), ×24, 16 cm⁻¹, 0.96 km/s, 6.2 ps, 2.6%; branch 2 at q = (3/11, 1/11, 1/11), ×24, 13 cm⁻¹, 1.1 km/s, 4.3 ps, 2.5%. The modes nearest Γ also stand for the longer waves that the mesh misses, so their shares, and those of the lowest frequencies, depend on the mesh. The four-phonon rates are sampled at random, so the lifetime and share of a mode that is scattered mostly that way can be far off.", "It would be 24% higher without four-phonon scattering, the same with one isotope of each element, and the same by relaxation times, which treat every collision as resisting the flow. Tunnelling between modes gives 86% of it, or 0.78 W/(m K), which is left out of the shares of the heat above. In grains of 100 nm, whose walls scatter every phonon, it is 0.90 W/(m K), or 100% as much. That includes 0.78 W/(m K) of tunnelling, which was calculated again with the walls' scattering added to the modes' widths. Of the heat in those grains, tunnelling aside, half is carried below 23 cm⁻¹ and nine tenths below 112, and the lowest three branches carry 74%. Tunnelling isn't calculated again for the mean values without four-phonon scattering and with one isotope of each element, but is held at 0.78 W/(m K).", "By the fitted force constants, the lowest optical mode at Γ is 46 cm⁻¹, with 100% of its kinetic energy on Tl; and the lowest mode of the waves that double the cell, at L, is 27 cm⁻¹, moving the atoms mostly across the wavevector, with 77% of its kinetic energy on Tl and 18% on F. Under 40 cm⁻¹ the fit can be off by tens of cm⁻¹, and can hide a weak instability. A mode can be low because its atoms are heavy, so these shares needn't show which atom is held most loosely.", "At 600 K its phonons are strongly damped. Heat then also shifts their frequencies, which is left out, and can change the value by a third or more.", "A separate calculation of its harmonic spectrum, by frozen waves, found no imaginary mode at its own wavevectors."]}, "run_times": {"this_property": ["Drawing of randomly displaced supercells: 1 s on 4 vCPUs (AMD EPYC).", "r²SCAN single point, 58 runs: from 7 s (27 atoms, 4 k-points) to 26 s (45 atoms, 2×2×2 k-mesh) on 4 vCPUs (AMD EPYC), summing to 15 min.", "r²SCAN single point, 2 runs (45 atoms, 12 k-points): 10 s each on 16 vCPUs (AMD EPYC).", "r²SCAN DFPT permittivity and Born charges with their ground state (9 atoms, 4×4×4 k-mesh, further k-points of its own for the field's response): 14 s on 4 vCPUs (AMD EPYC).", "phono3py and FourPhonon, phonon Boltzmann transport with three-phonon scattering and randomly sampled four-phonon processes, after a fit of force constants to given forces (9 atoms, 1,331 three-phonon q-points): 51 s on 16 vCPUs (AMD EPYC).", "Together these used 78 vCPU-minutes."]}}